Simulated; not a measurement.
{"formula": "CoTe2", "space_group": "Pnnm", "property": "Bader charges", "method": {"name": "r²SCAN, with Bader's analysis of the density", "program": "our DFT code", "known_error": "In our tests on over 100 crystals, our DFT code's and VASP's mean charges of an element differed by 0.01 e in the median, and by about 0.3 e at most, in perchlorates, where our DFT code's match a calculation with all the electrons."}, "notes": ["A Bader charge is not an oxidation state: in a salt it's usually smaller, and in an alloy it also counts how the atoms share the space.", "Our own script averages the atoms' charges, and gives any maximum of the density on a bond between two like atoms of a non-metal or metalloid to those atoms.", "Electrons between the atoms, as in an electride, count as an atom's unless the density has a maximum there.", "The values leave out spin–orbit coupling.", "The remaining notes are on the crystal's structure and ground state.", "r²SCAN can give a metal moments that are too large, or that the real one lacks, and can choose the wrong order."], "values": {"mean_charges_e": {"Co": 0.24, "Te": -0.12}, "mean_basin_volumes_Å3": {"Co": 12.7, "Te": 27.2}}, "structure": {"cell": {"a": 5.329, "b": 6.396, "c": 3.938}, "sites": [["Co", "2a", 0, 0, 0], ["Te", "4g", 0.2197, 0.3657, 0]], "relaxed_in": "r²SCAN", "starting_structure": "a measured one from the Crystallography Open Database"}, "ground_state": {"method": "r²SCAN", "program": "our DFT code", "energy_above_hull_meV_per_atom": 0, "magnetic_order": "ferromagnetic"}, "run_times": {"this_property": ["Our DFT code, r²SCAN single point with Bader charges (6 atoms, 672 k-points, spin-polarised): 2.0 min on 4 vCPUs (AMD EPYC)."]}}